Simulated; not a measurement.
{"formula": "Nb6MnRh", "space_group": "Pm-3", "property": "plasma frequency and Fermi velocity", "method": {"name": "r²SCAN", "program": "The DFT code and BoltzTraP2 26.3.1", "known_error": "In our tests on 28 metals, its plasma frequencies missed the measured ones by 13% in the median and were mostly too high, most of all in the magnets Fe and FeSn, at 1.7 and 2.6 times the measured."}, "notes": ["BoltzTraP2 interpolated the bands from 741 irreducible k-points. The sums over the Fermi surface are at 300 K, without spin–orbit coupling. The plasma frequency is Drude's, unscreened. All electrons are taken to have one mean free path λ, which isn't calculated. Correlations that make electrons heavier are left out.", "These are the figures of the magnetic order that is given, and can change much with that order.", "The remaining notes are on the crystal's structure and ground state.", "r²SCAN can give a metal moments that are too large, or that the real one lacks, and can choose the wrong order."], "values": {"plasma_frequency_eV": 2.34, "rms_fermi_velocity_1e5_m_per_s": 2.07, "resistivity_times_mean_free_path_1e-16_ohm_m2": 21.9}, "structure": {"cell": {"a": 5.153}, "sites": [["Nb", "6f", 0.2506, 0, 0.5], ["Mn", "1a", 0, 0, 0], ["Rh", "1b", 0.5, 0.5, 0.5]], "relaxed_in": "r²SCAN", "starting_structure": "a calculated one, made by putting other elements into a structure from the Materials Project or the Crystallography Open Database and relaxing it with the learned potential PET-OMat"}, "ground_state": {"method": "r²SCAN", "program": "dft", "energy_above_hull_meV_per_atom": 4, "magnetic_order": "antiferromagnetic"}, "notes_on_the_results": {"notes": ["On their own k-mesh, these sums have 0.84 states per eV and atom at the Fermi level."]}, "run_times": {"this_property": ["r²SCAN single point with band energies, 10 runs (16 atoms, 7×7×7 k-mesh, spin-polarised): from 17 s (bands at 45 k-points) to 75 s (bands at 320 k-points) on 16 vCPUs (AMD EPYC), summing to 7.7 min.", "BoltzTraP2, band interpolation and Boltzmann transport, 5 runs (16 atoms, 20 bands): from 6 s (24 irreducible k-points) to 15 s (741 irreducible k-points) on 4 vCPUs (AMD EPYC), summing to 43 s.", "Together these used 2.1 vCPU-hours."]}}